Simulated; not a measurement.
{"formula": "Rb2CuCl5", "space_group": "I4mm", "property": "band gap", "method": {"name": "HSE06, without phonons or spin–orbit coupling, but for the values that name the coupling", "program": "dft", "known_error": "In our one test on a compound with trivalent Cu, Ag or Au, the mixed-valent AgO, HSE06's gap was a few tenths of an eV narrower than the measured one, though it often overstates other metals' gaps between d levels."}, "notes": ["If this gap lies between the filled and the empty d levels of Cu, HSE06 may overstate it, since in pyrite it sets such levels over 1 eV farther apart than GW does (Zhang and Jiang, 2021, Front. Chem. 9, 747972).", "Coordinates of k are in the reciprocal axes of the conventional cell."], "values": {"band_gap_eV": 1.11, "gap_type": "indirect", "valence_top_at": "Γ", "conduction_bottom_at": "zone-boundary point k = (0.5, 0.5, 0.5)", "least_direct_gap_eV": 1.32, "least_direct_gap_at": "Γ", "band_gap_with_spin_orbit_eV": 1.11}, "structure": {"cell": {"a": 6.986, "c": 9.195}, "sites": [["Rb", "4b", 0, 0.5, 0], ["Cu", "2a", 0, 0, 0.2236], ["Cl", "2a", 0, 0, 0.9499], ["Cl", "8c", 0.2226, 0.2226, 0.2537]], "relaxed_in": "r²SCAN+rVV10", "starting_structure": "a calculated one from the Alexandria database"}, "ground_state": {"method": "r²SCAN+rVV10", "program": "dft", "energy_above_hull_meV_per_atom": 33, "band_gap_eV": 0.44, "magnetic_order": "none"}, "notes_on_the_results": {"notes": ["Spin–orbit coupling doesn't change the gap in r²SCAN on this structure, and so is taken not to change HSE06's.", "In hindsight, the test on AgO probably shows no error of HSE06's."]}, "run_times": {"this_property": ["HSE06 single point with band energies (8 atoms, 75 k-points, bands at 4 k-points): 14 s on 16 vCPUs (AMD EPYC).", "r²SCAN single point, 2 runs (8 atoms): 8 s (75 k-points) and 14 s (192 k-points) on 4 vCPUs.", "r²SCAN single point with band energies, 2 runs (8 atoms, 5×5×5 k-mesh): 8 s (bands at 6 k-points) and 24 s (bands at 60 k-points) on 4 vCPUs.", "r²SCAN+SOC single point with band energies (8 atoms, 75 k-points, with a search for the band edges over many further k-points): 18 s on 16 vCPUs (AMD EPYC).", "Together these used 12 vCPU-minutes.", "Of these, the runs added for a study of the band edges with spin–orbit coupling (methods run: r²SCAN, r²SCAN+SOC) used 8.4 vCPU-minutes.", "A calculation may also rest on runs that weren't added for it."]}}